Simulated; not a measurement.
{"formula": "FeSe2", "space_group": "Pnnm", "property": "relaxed structure and ground state", "method": {"name": "r²SCAN", "program": "dft", "in_general": "The crystal is relaxed with density functional theory in a plane-wave PAW code, using r²SCAN, a meta-GGA functional, with spin. DFT starts from a learned potential's guess (PET-MAD or PET-OMat) where that lies near the starting structure, and from the starting structure too where the guess goes far. A few collinear magnetic orders are tried wherever a moment survives, and the relaxation keeps the starting symmetry unless such an order lowers it. All this is at 0 K, for perfectly ordered crystals, without zero-point energy, spin–orbit coupling, a Hubbard U or long-range dispersion forces."}, "values": {"volume_Å3_per_atom": 16.45, "density_g_per_cm3": 7.19, "formation_energy_eV_per_atom": -0.301, "cohesive_energy_eV_per_atom": 3.54, "band_gap_eV": 0.79, "least_direct_gap_eV": 1.31, "magnetic_order": "none"}, "structure": {"cell": {"a": 4.783, "b": 5.759, "c": 3.583}, "sites": [["Fe", "2a", 0, 0, 0], ["Se", "4g", 0.2133, 0.3697, 0]], "relaxed_in": "r²SCAN", "starting_structure": "a measured one from the Crystallography Open Database", "before_relaxation": {"space_group": "Pnnm", "cell": {"a": 4.788, "b": 5.778, "c": 3.582}, "sites": [["Fe", "2a", 0, 0, 0], ["Se", "4g", 0.2148, 0.3692, 0]]}}, "measured": ["Measured at 198 K: a = 4.788 Å, b = 5.778 Å and c = 3.582 Å (Lavina et al., Crystals, 2018; COD 9017436). The relaxed volume is 0.4% smaller. In the measured cell, the relaxed fractional coordinates put every atom within 0.01 Å of its measured place."], "notes_on_the_results": {"notes": ["Relaxed FeSe₂: space group Pnnm, 6 atoms in the primitive cell, 16.45 Å³ per atom, 7.19 g/cm³", "Neighbours: Fe has 6 Se (2 at 2.36 and 4 at 2.38 Å) [FeSe₆ octahedron, angles 82 to 98°]. Se has 3 Fe (1 at 2.36 and 2 at 2.38 Å) and 1 Se at 2.53 Å. The shortest Fe–Fe distance is 3.58 Å.", "Formation energy: −0.301 eV per atom, from ferromagnetic bcc Fe (space group Im-3m) and trigonal Se (space group P3_121).", "Magnetism: no moments.", "This is the lowest state found from seven collinear starts. With each relaxed and with the full k-points, the best magnetic state is antiferromagnetic, with moments of up to 3.2 μB, and lies 46 meV per Fe higher.", "Band gap (r²SCAN): 0.79 eV, indirect, from a point near k = (0.37, 0, 0) to the zone-boundary point k = (0, 0.5, 0.5). The least direct gap is 1.31 eV, at a point near k = (0, 0.36, 0). Here k is in the reciprocal axes of the conventional cell."]}, "run_times": {"this_calculation": ["r²SCAN single point, 11 runs: from 3 s (6 atoms, 120 k-points, light settings) to 18 s (12 atoms, 144 k-points, spin-polarised, light settings) on 4 vCPUs (AMD EPYC), summing to 95 s.", "r²SCAN single point, 3 runs (spin-polarised): from 5 s (12 atoms, 150 k-points, light settings) to 9 s (6 atoms, 756 k-points) on 16 vCPUs (AMD EPYC), summing to 21 s.", "r²SCAN relaxation (6 atoms, 200 k-points, 6 steps): 7 s on 4 vCPUs (AMD EPYC).", "r²SCAN relaxation (6 atoms, 320 k-points, spin-polarised, 7 steps): 21 s on 16 vCPUs (AMD EPYC).", "r²SCAN single point with band energies, 2 runs (6 atoms, 240 k-points): 6 s (bands at 76 k-points) and 8 s (bands at 222 k-points) on 4 vCPUs (AMD EPYC).", "Together these used 19 vCPU-minutes."]}}